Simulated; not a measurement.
{"formula": "Mg5VO6", "space_group": "C2/m", "property": "electronic permittivity and Born charges", "method": {"name": "HSE06 perturbation theory, with the ions held, on the structure from r²SCAN+U (U = 1 eV on V), in its magnetic order", "program": "dft", "known_error": "In our tests of HSE06 on 15 magnetic insulators, beside four in which it gave no value or didn't finish, the electronic permittivity was typically 6% from the measured one, and no crystal's mean error was much over 10%, except in two compounds of Eu, whose values were 20 and 51% too high."}, "notes": ["The indices and the reflectance, at normal incidence, hold well below the gap and above the vibrations, and the polarisability is by Clausius and Mossotti's relation. A single permittivity is a mean over directions, and the single index and the reflectance follow from the mean electronic permittivity. The principal indices are listed lowest first, and the birefringence is their spread.", "Tensors have x along a and y in the plane of a and b, and a Born tensor is that of the atom at its site's listed position, with a row for each direction of the field. An element's sites are numbered in the structure's order.", "The structure's stability wasn't tested in HSE06.", "The remaining notes are on the crystal's structure and ground state.", "In our tests on oxides, the gap in r²SCAN with a U missed measured ones by 0.5 eV on average, and was about as often too wide as too narrow.", "r²SCAN+U can choose the wrong magnetic order, or give one to a crystal that really has none."], "caution": "The crystal's structure or ground state is in some doubt; see the notes after the results.", "structure": {"cell": {"a": 5.18, "b": 8.975, "c": 5.178, "beta": 109.46}, "sites": [["Mg", "2a", 0, 0, 0], ["Mg", "4g", 0, 0.3336, 0], ["Mg", "4h", 0, 0.1669, 0.5], ["V", "2d", 0, 0.5, 0.5], ["O", "4i", 0.2454, 0, 0.755], ["O", "8j", 0.2457, 0.1698, 0.2471]], "relaxed_in": "r²SCAN+U (U = 1 eV on V)", "starting_structure": "a calculated one from the Alexandria database"}, "values": {"electronic_permittivity": 3.25, "refractive_index": 1.8, "principal_refractive_indices": [1.802, 1.803, 1.803], "birefringence": 0.001, "reflectance_below_the_gap": 0.082, "electronic_polarisability_Å3_per_formula_unit": 11.6, "electronic_permittivity_tensor": [[3.25, 0, 0], [0, 3.25, 0], [0, 0, 3.25]], "born_charges_e": [{"site": "Mg1", "mean": 2.09, "tensor": [[2.15, 0, 0.05], [0, 1.9, 0], [0.05, 0, 2.23]]}, {"site": "Mg2", "mean": 2.09, "tensor": [[1.96, 0, -0.02], [0, 2.08, 0], [-0.02, 0, 2.23]]}, {"site": "Mg3", "mean": 2.02, "tensor": [[2.12, 0, 0], [0, 2.12, 0], [0, 0, 1.83]]}, {"site": "V", "mean": 1.63, "tensor": [[1.65, 0, 0], [0, 1.66, 0], [0, 0, 1.59]]}, {"site": "O1", "mean": -1.98, "tensor": [[-2.14, 0, 0.21], [0, -1.81, 0], [0.21, 0, -2.0]]}, {"site": "O2", "mean": -2.0, "tensor": [[-1.91, 0.17, -0.11], [0.13, -2.08, 0.19], [-0.11, 0.18, -1.99]]}]}, "ground_state": {"method": "r²SCAN+U", "program": "dft", "energy_above_hull_meV_per_atom": 10, "magnetic_order": "antiferromagnetic"}, "notes_on_the_results": {"notes": ["The remaining notes are on the crystal's structure and ground state.", "The lowest calculated mixture of competing phases rests on the fitted energy of V, with which that metal's compounds are usually off by 0.1 eV for each of its atoms, and seldom by over 0.3. Alloys and other metal-rich compounds of V are left out in r²SCAN+U, and one of them might lower the mixture."]}, "run_times": {"this_property": ["HSE06 single point (24 atoms, 24 k-points, spin-polarised): 25 s on 16 vCPUs (AMD EPYC).", "HSE06 DFPT permittivity and Born charges with their ground state (24 atoms, 24 k-points, spin-polarised): 12 min on 32 vCPUs (AMD EPYC).", "Together these used 6.4 vCPU-hours."]}}